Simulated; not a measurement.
{"formula": "In2AsP", "space_group": "I-42d", "property": "point defect", "of": {"defect": "As on In's site"}, "method": {"name": "r²SCAN+rVV10 supercell at one k-point, searched from several starting structures in PBEsol, corrected for its size, and set against HSE06's band edges", "program": "VASP 6.6.1, with our DFT code for the band edges and the permittivity, and pydefect 0.10.1 for the correction", "known_error": "This sort of defect wasn't checked systematically, but donors' levels deeper than 0.1 eV were 0.4 eV from measured ones on average, and anion vacancies' 0.6 eV; formation energies were 0.5 eV off for Schottky and Frenkel pairs, nearly all in halides, and a like calculation of neutral oxygen vacancies was 0.8 eV off."}, "notes": ["Charges from +2 to −2 were calculated, in a supercell of 48 atoms whose images lie 11.2 Å apart. There, at one mean-value k-point, away from Γ, VASP relaxed 15 defect structures with PBEsol, and then, with r²SCAN+rVV10, the best at each charge that the defect held. A relaxation stops, often at its first step in the second functional, once it is predicted to gain under 4 meV more in the first or 8 meV in the second, and that gain is counted. One that runs out of steps may have up to 50 meV left. The size correction (after Kumagai and Oba) uses a static permittivity of 13.9.", "Only the nearest neighbours are listed, so longer bonds may be left out."], "caution": "Some of these results are doubtful; see the notes after them.", "values": {"host_band_gap_eV": 0.91, "stable_charges": [2, 1, 0], "transition_levels": [{"charges": "+2/+1", "above_valence_band_eV": 0.33, "below_conduction_band_eV": 0.58}, {"charges": "+1/0", "above_valence_band_eV": 0.68, "below_conduction_band_eV": 0.22}], "formation_energy_with_fermi_level_at_valence_band_top_eV": {"+2": 0.51, "+1": 0.84, "0": 1.52, "-1": 3.13}, "formation_energy_with_fermi_level_in_mid_gap_eV": 1.29, "growth_for_these_energies": {"favours_the_defect": "most", "chemical_potentials_from_elements_at_0_K_eV": {"As": -0.01, "In": -0.7}, "in_equilibrium_with": ["elemental P", "solid InAs from the Materials Project"]}, "opposite_growth": {"chemical_potentials_from_elements_at_0_K_eV": {"As": -0.72, "In": 0.0}, "in_equilibrium_with": ["elemental In", "solid InP from the Materials Project"], "adds_to_formation_energy_eV": 1.41}, "unpaired_electrons": {"+2": 0, "+1": 1, "0": 0}, "capture_of_a_carrier": {"charge_before": 2, "captures": "electron", "zero_phonon_line_eV": 0.58, "relaxation_energy_eV": 0.21, "mean_phonon_energy_meV": 28, "huang_rhys_factor": 7.6, "classical_barrier_to_nonradiative_capture_eV": 0.15, "emission_peak_if_radiative_eV": 0.36, "emission_width_at_300_K_eV": 0.26}}, "structure": {"cell": {"a": 5.984, "c": 11.958}, "sites": [["In", "8d", 0.2606, 0.25, 0.125], ["As", "4a", 0, 0, 0], ["P", "4b", 0, 0, 0.5]], "relaxed_in": "r²SCAN+rVV10", "starting_structure": "a calculated one from the Alexandria database"}, "ground_state": {"method": "r²SCAN+rVV10", "program": "our DFT code", "energy_above_hull_meV_per_atom": 2, "magnetic_order": "none"}, "notes_on_the_results": {"notes": ["Aligned by the mean electrostatic potential, HSE06's valence-band top lies 0.18 eV below r²SCAN+rVV10's, and its conduction-band bottom 0.14 eV above r²SCAN+rVV10's, whose gap is 0.59 eV with the supercell's settings. Unless it is said below, a deep level stays put while those edges move, so its depth changes by that edge's shift.", "At a charge of +2, it has 2 P at 2.37 Å and 2 As at 2.49 Å, where In had 2 P at 2.55 Å and 2 As at 2.63 Å. At a charge of +1, with one unpaired electron and 75% of the atoms' spin on three As and two P, it has 2 P at 2.44 Å and 2 As at 2.55 Å, where In had 2 P at 2.55 Å and 2 As at 2.63 Å. At a charge of 0, it has 2 P at 2.52 to 2.56 Å and 2 As at 2.58 to 2.63 Å, where In had 2 P at 2.55 Å and 2 As at 2.63 Å.", "These energies put the crystal 2 meV per atom above its competing phases of other formulas, which is within the functional's error, so it is taken as level with them, which narrows the chemical potentials' range or fixes them.", "At a charge of +2 the defect can capture an electron from the conduction-band bottom, which frees 0.58 eV. The atoms then move, by 2.0 amu^½ Å in mass-weighted distance, and give 0.21 eV to phonons, so the emission peaks at 0.36 eV. Of that relaxation, 0.03 eV is the correction for the cell's size, mostly for the ions' polarisation beyond it. The motion and its forces are only those within the cell. By the forces that set off that motion, the phonons' mean energy is 28 meV, and so the Huang–Rhys factor is 7.6. That makes the band 0.18 eV wide at half its height in the cold, and 0.26 eV at 300 K. The two states' parabolas cross 0.15 eV up, which is the classical barrier to capture without light. Any error in HSE06's gap passes into these energies. Stiff modes rule the phonons' mean energy, so the Huang–Rhys factor is a lower bound. In our tests in GaN, this method's emission peaks were 0.15 to 0.9 eV too low.", "Not every starting structure settled in the search for a distortion that traps an electron at a charge of +2, so a lower state at a charge of +1 may have been missed.", "With the Fermi level at the valence-band top, the formation energy is 4.96 eV at a charge of −2. By these runs that charge is never stable, and in a larger cell the defect may not keep it.", "The remaining notes are on the crystal's structure and ground state.", "At its size, the gap in r²SCAN+rVV10 is typically 20 to 40% too narrow, by our tests, and can be under half the real one."]}, "run_times": {"this_property": ["Our DFT code, r²SCAN single point, 2 runs (8 atoms): 8 s (75 k-points) and 11 s (200 k-points) on 4 vCPUs (AMD EPYC).", "Our DFT code, r²SCAN single point with band energies, 3 runs (8 atoms): from 8 s (147 k-points, bands at 3 k-points) to 22 s (147 k-points, bands at 70 k-points) on 4 vCPUs (AMD EPYC), summing to 42 s.", "Our DFT code, HSE06 single point (8 atoms, 75 k-points): 27 s on 16 vCPUs (AMD EPYC).", "Our DFT code, r²SCAN DFPT Γ-point phonons, permittivity and Born charges with their ground state (8 atoms, 200 k-points, further k-points of its own for the field's response): 44 s on 16 vCPUs (AMD EPYC).", "pydefect, finite-size charge corrections, 18 runs: 2 to 3 s each on 4 vCPUs, summing to 40 s.", "Its runs, timed or not, include those on the perfect crystal, and any on an element, but not those behind its hull of competing phases."]}}